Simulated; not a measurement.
{"formula": "VTe4O12", "space_group": "P1", "property": "orbital make-up of the electronic states", "method": {"name": "r²SCAN, with Löwdin's projections of the states", "program": "our DFT code", "known_error": "In our tests on 61 crystals, our DFT code and VASP agreed within 0.05 eV on a centre and 1 point on a share nine times in ten, but another choice of orbitals often changes a share by 10 to 60% of itself, and typically moves a centre by 0.1 eV, or by 0.3 for an early metal's d and 0.7 for a metal's p."}, "notes": ["Our DFT code projects the states on free atoms' orbitals, made orthogonal by Löwdin's method, and our own script averages over energy, so counts and shares are approximate.", "A shell's centre is the mean energy of the middle 80% of its filled states, over all its element's atoms, and its marks are the means around their 10% and 90% points. Its count includes its share of the bonds, so a formally empty shell has one too.", "What a shell has below the lowest energy that is counted, as in the 2s bands of N, O and F, is left out, so its count can be short.", "Energies are from the valence-band top, and states are counted down to −12 eV, or −17 for Te 5s. A shell may have gaps between its marks, so its centre is a mean and needn't be a level. Weight in a distant band can pull a mark far out, and the centre too.", "The shares of the highest filled and the lowest empty state are means over any states that are degenerate with them. Those within 0.3 eV can differ, since a flatter band nearby can outweigh that state.", "The rest of the states lies in shells that aren't named, such as most elements' outer s, or in no orbital, as between the atoms. Most metals' empty p shells aren't projected on, so their neighbours' counts and shares take in part of that weight.", "These states are calculated without spin–orbit coupling, which would split Te 5p.", "The remaining notes are on the crystal's structure and ground state.", "r²SCAN can choose the wrong magnetic order, or give one to a crystal that really has none."], "caution": "The crystal's structure or ground state is in some doubt; see the notes after the results.", "structure": {"cell": {"a": 5.029, "b": 5.789, "c": 8.09, "alpha": 77.93, "beta": 89.1, "gamma": 88.07}, "sites": [["V", "1a", 0.001, 0.0076, -0.0023], ["Te", "1a", 0.035, 0.3135, 0.6643], ["Te", "1a", 0.065, 0.4005, 0.2233], ["Te", "1a", 0.5016, 0.8499, 0.2148], ["Te", "1a", 0.4972, 0.7753, 0.6625], ["O", "1a", 0.1363, 0.2911, 0.9004], ["O", "1a", 0.1891, 0.0296, 0.2448], ["O", "1a", 0.1837, 0.6293, 0.6065], ["O", "1a", 0.3095, 0.8229, 0.0106], ["O", "1a", 0.322, 0.1381, 0.5961], ["O", "1a", 0.3636, 0.5389, 0.3091], ["O", "1a", 0.6392, 0.8539, 0.4345], ["O", "1a", 0.6993, 0.1201, 0.1062], ["O", "1a", 0.7066, 0.4679, 0.7091], ["O", "1a", 0.8156, 0.6999, 0.1389], ["O", "1a", 0.8848, 0.0052, 0.7862], ["O", "1a", 0.888, 0.3413, 0.4339]], "relaxed_in": "r²SCAN", "starting_structure": "a calculated one from the Alexandria database"}, "values": {"filled_shells": {"V 3d": {"electrons_per_atom": 3.0, "centre_eV": -3.44, "lower_mark_eV": -6.4, "upper_mark_eV": 0.0}, "Te 5s": {"electrons_per_atom": 1.1, "centre_eV": -9.7, "lower_mark_eV": -13.0, "upper_mark_eV": -1.7}, "Te 5p": {"electrons_per_atom": 1.5, "centre_eV": -6.3, "lower_mark_eV": -8.7, "upper_mark_eV": -2.9}, "O 2p": {"electrons_per_atom": 4.9, "centre_eV": -3.89, "lower_mark_eV": -7.4, "upper_mark_eV": -1.8}}, "shares_within_0.3_eV_of_the_valence_band_top_percent": {"V 3d": 66, "O 2p": 23, "Te 5s": 5, "Te 5p": 3, "the rest": 3}, "shares_within_0.3_eV_of_the_conduction_band_bottom_percent": {"V 3d": 60, "O 2p": 25, "Te 5s": 8, "Te 5p": 3, "the rest": 4}, "shares_of_the_highest_filled_state_percent": {"V 3d": 66, "O 2p": 23, "Te 5s": 5, "Te 5p": 4, "the rest": 2}, "shares_of_the_lowest_empty_state_percent": {"V 3d": 49, "O 2p": 26, "Te 5s": 12, "Te 5p": 7, "the rest": 6}}, "ground_state": {"method": "r²SCAN", "program": "our DFT code", "energy_above_hull_meV_per_atom": 120, "magnetic_order": "antiferromagnetic", "kind_of_order_is_decided_in_this_method": false}, "notes_on_the_results": {"notes": ["The remaining notes are on the crystal's structure and ground state.", "The magnetic order is undecided, since the lowest states are too close to rank with confidence.", "The gap depends on the order: in r²SCAN and on the same k-points, another state, with a net moment of 1.0 μB per formula unit, has a gap that is 0.12 eV narrower.", "Without a U, the gap in r²SCAN of a compound with moments on an open d shell can be several times too narrow."]}, "run_times": {"this_property": ["Our DFT code, r²SCAN single point with density of states (34 atoms, 72 k-points, 462-point k-mesh for the density of states, spin-polarised): 11 min on 16 vCPUs (Intel Xeon)."]}}